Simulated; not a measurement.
{"formula": "RbCrMoF6", "space_group": "C2/c", "property": "Bader charges", "method": {"name": "r²SCAN+U (U = 1 eV on Cr and 2.7 eV on Mo), with Bader's analysis of the density", "program": "our DFT code", "known_error": "In our tests on over 100 crystals, our DFT code's and VASP's mean charges of an element differed by 0.01 e in the median, and by about 0.3 e at most, in perchlorates, where our DFT code's match a calculation with all the electrons."}, "notes": ["A Bader charge is not an oxidation state: in a salt it's usually smaller, and in an alloy it also counts how the atoms share the space.", "Our own script averages the atoms' charges, and gives any maximum of the density on a bond between two like atoms of a non-metal or metalloid to those atoms.", "The remaining notes are on the crystal's structure and ground state.", "The gap in r²SCAN+U may be too narrow, but a U on Mo or W can also open a gap in a crystal that is really a metal.", "r²SCAN+U can choose the wrong magnetic order, or give one to a crystal that really has none.", "With a U, an order of the d orbitals can distort a crystal far more than it really does."], "caution": "The crystal's structure or ground state is in some doubt; see the notes after the results.", "structure": {"cell": {"a": 5.801, "b": 9.45, "c": 11.983, "beta": 91.69}, "sites": [["Rb", "4a", 0, 0, 0], ["Cr", "4e", 0, 0.3214, 0.25], ["Mo", "4e", 0, 0.6555, 0.25], ["F", "8f", 0.1323, 0.4819, 0.3419], ["F", "8f", 0.1569, 0.1986, 0.8503], ["F", "8f", 0.1873, 0.1716, 0.3315]], "relaxed_in": "r²SCAN+U (U = 1 eV on Cr and 2.7 eV on Mo)", "starting_structure": "a calculated one from the Alexandria database"}, "values": {"mean_charges_e": {"Rb": 0.94, "Cr": 1.6, "Mo": 2.15, "F": -0.78}, "mean_basin_volumes_Å3": {"Rb": 27.1, "Cr": 11.0, "Mo": 13.3, "F": 16.4}}, "ground_state": {"method": "r²SCAN+U", "program": "our DFT code", "energy_above_hull_meV_per_atom": 91, "magnetic_order": "antiferromagnetic"}, "notes_on_the_results": {"notes": ["The basins leave out 9% of the cell, where the density is under 0.001 electrons per bohr³.", "The remaining notes are on the crystal's structure and ground state.", "The crystal's relaxation began in space group P-31c with 18 atoms in the primitive cell, and didn't keep that symmetry.", "The lowest calculated mixture of competing phases rests on the fitted energy of Mo, with which that metal's compounds are usually off by 0.1 eV for each of its atoms, and seldom by over 0.3. Alloys and other metal-rich compounds of Mo are left out in r²SCAN+U, and one of them might lower the mixture."]}, "run_times": {"this_property": ["Our DFT code, r²SCAN+U single point with Bader charges (36 atoms, 60 k-points, spin-polarised): 2.4 min on 16 vCPUs (Intel Xeon)."]}}